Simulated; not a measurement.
{"formula": "NH4CoPO4·H2O", "space_group": "Pnma", "property": "band gap", "method": {"name": "HSE06, without phonons or spin–orbit coupling", "program": "dft", "known_error": "In our tests on 44 magnetic insulators of 3d metals, HSE06 missed the measured gap, mostly an edge of absorption, by 0.7 eV on average, and was usually too wide."}, "notes": ["Excitations within a partly filled d shell can absorb light far below this gap.", "The remaining notes are on the crystal's structure and ground state.", "r²SCAN+U+rVV10 can choose the wrong magnetic order, or give one to a crystal that really has none."], "structure": {"cell": {"a": 17.42, "b": 5.594, "c": 4.752}, "sites": [["N", "4c", 0.014, 0.25, 0.2434], ["H", "4c", 0.4778, 0.25, 0.4315], ["H", "4c", 0.4818, 0.25, 0.071], ["H", "8d", 0.0472, 0.0982, 0.2408], ["H", "8d", 0.155, 0.1111, 0.8164], ["Co", "4c", 0.2371, 0.25, 0.3897], ["P", "4c", 0.3467, 0.25, 0.817], ["O", "4c", 0.1474, 0.25, 0.6947], ["O", "4c", 0.333, 0.25, 0.1319], ["O", "4c", 0.4335, 0.25, 0.7567], ["O", "8d", 0.1914, 0.5302, 0.1692]], "relaxed_in": "r²SCAN+U+rVV10 (U = 2.3 eV on Co)", "starting_structure": "a calculated one from the Materials Project"}, "values": {"band_gap_eV": 4.64, "gap_type": "direct", "valence_top_at": "Γ", "conduction_bottom_at": "Γ", "least_direct_gap_eV": 4.64, "sizes_of_the_largest_moments_within_atomic_spheres_μB": {"Co": 2.62}}, "ground_state": {"method": "r²SCAN+U+rVV10", "program": "dft", "energy_above_hull_meV_per_atom": 0, "band_gap_eV": 3.43, "magnetic_order": "antiferromagnetic"}, "run_times": {"this_property": ["HSE06 single point with band energies (56 atoms, 12 k-points, bands at 6 k-points, spin-polarised): 2.2 min on 16 vCPUs (AMD EPYC)."]}}